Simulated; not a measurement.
{"series": "on amorphous Ta₂O₅ with 4.7 OH per nm²: AlMe₃ monomer loses one Me after another, the first as it arrives from the gas", "what_changes": "the number of ligands already lost", "about": "These values are gathered from the members' own records, and the series may have further members that aren't given here. A pair of members is compared in the methods that have both. The methods disagree on it if two put it in opposite orders, each by more than any stated margin, and it's otherwise too close to tell if one is within that margin. Signs are counted likewise. A percentage is null where the mean size is within the margin. Agreement between methods doesn't show that they're right.", "quantities": [{"quantity": "the barrier from the lowest earlier minimum on the surface to the saddle, in eV", "methods_and_checks": ["Plane-wave PAW DFT on slabs in the DFT code, with no zero-point terms. A learned potential proposed the structures, r²SCAN+rVV10 converged them, and any other method is a single point on those. This sort of step missed our check against measurements. Against 4 measured apparent activation energies, of silanes with silica's OH and of water with Al–CH₃, with zero-point terms added, r²SCAN+rVV10 was off by 0.27 eV on average (31% of their mean size), and too low in 2. On the same structures the error was 0.26 eV (30%) in HSE06-D3(BJ), 0.28 eV (33%) in rev-vdW-DF2, 0.48 eV (56%) in RPBE. Of 5 differences over 0.3 eV between those cases, r²SCAN+rVV10 had the right sign in 3, and was off by 0.45 eV (55%) on average. One reference was measured in supercritical CO₂, and one is our slope through two measured rates. No barrier of a metal precursor, or on a nitride, was checked. As a rough test of energies, one molecule's ligand exchanges in r²SCAN+rVV10 released this share of a whole cycle's measured heat, which includes the film's condensation: 72% for Al₂O₃. RPBE has no dispersion term, so can put a state that dispersion binds, as it does a large adsorbed molecule, far too high. The methods' agreement is therefore also counted without it."], "members": [{"member": "0", "note": "It lies at whichever site of one amorphous patch its own search chose, so a difference from another member can be that of their sites.", "r²SCAN+rVV10": 0.24, "HSE06-D3(BJ)": 0.42, "rev-vdW-DF2": 0.17, "RPBE": 0.09, "ωB97M-V": 0.43}, {"member": "1", "note": "It lies at whichever site of one amorphous patch its own search chose, so a difference from another member can be that of their sites.", "r²SCAN+rVV10": 0.96, "HSE06-D3(BJ)": 1.04, "rev-vdW-DF2": 0.95, "RPBE": 1.03, "ωB97M-V": 1.17}], "agreement": {"margin": 0.03, "all methods but RPBE": {"on_each_member's_sign": {"agree": 2, "disagree": 0}, "on_each_pair's_order": {"agree": 1, "disagree": 0}}, "all methods": {"on_each_member's_sign": {"agree": 2, "disagree": 0}, "on_each_pair's_order": {"agree": 1, "disagree": 0}}, "HSE06-D3(BJ) against r²SCAN+rVV10": {"on_each_member's_sign": {"agree": 2, "disagree": 0}, "on_each_pair's_order": {"agree": 1, "disagree": 0}, "mean_difference": 0.13, "mean_absolute_difference_as_percent_of_the_mean_size": 21.7, "mean_absolute_difference_in_changes_between_members_as_percent_of_their_mean_size": 13.9}, "rev-vdW-DF2 against r²SCAN+rVV10": {"on_each_member's_sign": {"agree": 2, "disagree": 0}, "on_each_pair's_order": {"agree": 1, "disagree": 0}, "mean_difference": -0.04, "mean_absolute_difference_as_percent_of_the_mean_size": 6.7, "mean_absolute_difference_in_changes_between_members_as_percent_of_their_mean_size": 8.3}, "ωB97M-V against r²SCAN+rVV10": {"on_each_member's_sign": {"agree": 2, "disagree": 0}, "on_each_pair's_order": {"agree": 1, "disagree": 0}, "mean_difference": 0.2, "mean_absolute_difference_as_percent_of_the_mean_size": 33.3, "mean_absolute_difference_in_changes_between_members_as_percent_of_their_mean_size": 2.8}, "RPBE against r²SCAN+rVV10": {"on_each_member's_sign": {"agree": 2, "disagree": 0}, "on_each_pair's_order": {"agree": 1, "disagree": 0}, "mean_difference": -0.04, "mean_absolute_difference_as_percent_of_the_mean_size": 18.3, "mean_absolute_difference_in_changes_between_members_as_percent_of_their_mean_size": 30.6}}}, {"quantity": "the largest rise on the whole way from the reactants to the products, any desorption included, in eV", "methods_and_checks": ["Plane-wave PAW DFT on slabs in the DFT code, with no zero-point terms. A learned potential proposed the structures, r²SCAN+rVV10 converged them, and any other method is a single point on those. This sort of step missed our check against measurements. Against 4 measured apparent activation energies, of silanes with silica's OH and of water with Al–CH₃, with zero-point terms added, r²SCAN+rVV10 was off by 0.27 eV on average (31% of their mean size), and too low in 2. On the same structures the error was 0.26 eV (30%) in HSE06-D3(BJ), 0.28 eV (33%) in rev-vdW-DF2, 0.48 eV (56%) in RPBE. Of 5 differences over 0.3 eV between those cases, r²SCAN+rVV10 had the right sign in 3, and was off by 0.45 eV (55%) on average. One reference was measured in supercritical CO₂, and one is our slope through two measured rates. No barrier of a metal precursor, or on a nitride, was checked. As a rough test of energies, one molecule's ligand exchanges in r²SCAN+rVV10 released this share of a whole cycle's measured heat, which includes the film's condensation: 72% for Al₂O₃. RPBE has no dispersion term, so can put a state that dispersion binds, as it does a large adsorbed molecule, far too high. The methods' agreement is therefore also counted without it."], "members": [{"member": "0", "note": "It lies at whichever site of one amorphous patch its own search chose, so a difference from another member can be that of their sites.", "r²SCAN+rVV10": 0.24, "HSE06-D3(BJ)": 0.42, "rev-vdW-DF2": 0.17, "RPBE": 0.09, "ωB97M-V": 0.43}, {"member": "1", "note": "It lies at whichever site of one amorphous patch its own search chose, so a difference from another member can be that of their sites.", "r²SCAN+rVV10": 0.96, "HSE06-D3(BJ)": 1.04, "rev-vdW-DF2": 0.95, "RPBE": 1.03, "ωB97M-V": 1.17}], "agreement": {"margin": 0.03, "all methods but RPBE": {"on_each_member's_sign": {"agree": 2, "disagree": 0}, "on_each_pair's_order": {"agree": 1, "disagree": 0}}, "all methods": {"on_each_member's_sign": {"agree": 2, "disagree": 0}, "on_each_pair's_order": {"agree": 1, "disagree": 0}}, "HSE06-D3(BJ) against r²SCAN+rVV10": {"on_each_member's_sign": {"agree": 2, "disagree": 0}, "on_each_pair's_order": {"agree": 1, "disagree": 0}, "mean_difference": 0.13, "mean_absolute_difference_as_percent_of_the_mean_size": 21.7, "mean_absolute_difference_in_changes_between_members_as_percent_of_their_mean_size": 13.9}, "rev-vdW-DF2 against r²SCAN+rVV10": {"on_each_member's_sign": {"agree": 2, "disagree": 0}, "on_each_pair's_order": {"agree": 1, "disagree": 0}, "mean_difference": -0.04, "mean_absolute_difference_as_percent_of_the_mean_size": 6.7, "mean_absolute_difference_in_changes_between_members_as_percent_of_their_mean_size": 8.3}, "ωB97M-V against r²SCAN+rVV10": {"on_each_member's_sign": {"agree": 2, "disagree": 0}, "on_each_pair's_order": {"agree": 1, "disagree": 0}, "mean_difference": 0.2, "mean_absolute_difference_as_percent_of_the_mean_size": 33.3, "mean_absolute_difference_in_changes_between_members_as_percent_of_their_mean_size": 2.8}, "RPBE against r²SCAN+rVV10": {"on_each_member's_sign": {"agree": 2, "disagree": 0}, "on_each_pair's_order": {"agree": 1, "disagree": 0}, "mean_difference": -0.04, "mean_absolute_difference_as_percent_of_the_mean_size": 18.3, "mean_absolute_difference_in_changes_between_members_as_percent_of_their_mean_size": 30.6}}}, {"quantity": "the reaction energy, in eV", "methods_and_checks": ["Plane-wave PAW DFT on slabs in the DFT code, with no zero-point terms. A learned potential proposed the structures, r²SCAN+rVV10 converged them, and any other method is a single point on those. This sort of step missed our check against measurements. Against 4 measured apparent activation energies, of silanes with silica's OH and of water with Al–CH₃, with zero-point terms added, r²SCAN+rVV10 was off by 0.27 eV on average (31% of their mean size), and too low in 2. On the same structures the error was 0.26 eV (30%) in HSE06-D3(BJ), 0.28 eV (33%) in rev-vdW-DF2, 0.48 eV (56%) in RPBE. Of 5 differences over 0.3 eV between those cases, r²SCAN+rVV10 had the right sign in 3, and was off by 0.45 eV (55%) on average. One reference was measured in supercritical CO₂, and one is our slope through two measured rates. No barrier of a metal precursor, or on a nitride, was checked. As a rough test of energies, one molecule's ligand exchanges in r²SCAN+rVV10 released this share of a whole cycle's measured heat, which includes the film's condensation: 72% for Al₂O₃. RPBE has no dispersion term, so can put a state that dispersion binds, as it does a large adsorbed molecule, far too high. The methods' agreement is therefore also counted without it."], "members": [{"member": "0", "note": "It lies at whichever site of one amorphous patch its own search chose, so a difference from another member can be that of their sites.", "r²SCAN+rVV10": -3.28, "HSE06-D3(BJ)": -3.31, "rev-vdW-DF2": -3.07, "RPBE": -2.56, "ωB97M-V": -3.28}, {"member": "1", "note": "It lies at whichever site of one amorphous patch its own search chose, so a difference from another member can be that of their sites.", "r²SCAN+rVV10": -0.85, "HSE06-D3(BJ)": -0.75, "rev-vdW-DF2": -0.85, "RPBE": -1.05, "ωB97M-V": -0.77}], "agreement": {"margin": 0.03, "all methods but RPBE": {"on_each_member's_sign": {"agree": 2, "disagree": 0}, "on_each_pair's_order": {"agree": 1, "disagree": 0}}, "all methods": {"on_each_member's_sign": {"agree": 2, "disagree": 0}, "on_each_pair's_order": {"agree": 1, "disagree": 0}}, "HSE06-D3(BJ) against r²SCAN+rVV10": {"on_each_member's_sign": {"agree": 2, "disagree": 0}, "on_each_pair's_order": {"agree": 1, "disagree": 0}, "mean_difference": 0.035, "mean_absolute_difference_as_percent_of_the_mean_size": 3.1, "mean_absolute_difference_in_changes_between_members_as_percent_of_their_mean_size": 5.3}, "rev-vdW-DF2 against r²SCAN+rVV10": {"on_each_member's_sign": {"agree": 2, "disagree": 0}, "on_each_pair's_order": {"agree": 1, "disagree": 0}, "mean_difference": 0.105, "mean_absolute_difference_as_percent_of_the_mean_size": 5.1, "mean_absolute_difference_in_changes_between_members_as_percent_of_their_mean_size": 8.6}, "ωB97M-V against r²SCAN+rVV10": {"on_each_member's_sign": {"agree": 2, "disagree": 0}, "on_each_pair's_order": {"agree": 1, "disagree": 0}, "mean_difference": 0.04, "mean_absolute_difference_as_percent_of_the_mean_size": 1.9, "mean_absolute_difference_in_changes_between_members_as_percent_of_their_mean_size": 3.3}, "RPBE against r²SCAN+rVV10": {"on_each_member's_sign": {"agree": 2, "disagree": 0}, "on_each_pair's_order": {"agree": 1, "disagree": 0}, "mean_difference": 0.26, "mean_absolute_difference_as_percent_of_the_mean_size": 22.3, "mean_absolute_difference_in_changes_between_members_as_percent_of_their_mean_size": 37.9}}}]}